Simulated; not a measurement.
{"material": "amorphous Zn₄₉Ga₃₄In₁₇ oxide", "family": "amorphous oxide semiconductors", "design": {"base": "Zn", "second": "Ga", "second_percent": 34, "third": "In", "third_percent": 17, "fourth": null, "fourth_percent": 0}, "nominal_atomic_percent": {"Ga": 15.08, "In": 7.54, "O": 55.65, "Zn": 21.73}, "method": "One cell of this glass, which learned potentials quenched from the melt and DFT then relaxed. One cell's values scatter about the glass's. Springs kept the hot anions from pairing. So fast a quench leaves more disorder than a real glass has, and the composition may really crystallise or unmix. VASP then calculated the cells in r²SCAN+rVV10 at one k-point, without spin. A cell counts as relaxed if no force is over 0.15 eV/Å. A learned potential proposes how the ions follow a strain or a field, and directions in which it slides are pinned. That can leave one cell's modulus a fifth too high. The moduli are Voigt's averages, an upper bound. Neighbours are counted within 1.32 times the cation's usual distance to its three nearest anions, and their means are over the cations. The mean bond length averages each kind of bond's median. The formation energy is from the elements' crystals and molecules, whose runs had their own cutoff and k-meshes, with no correction. The electrons' responses are plain r²SCAN's. ε∞ is from our DFT code, by perturbation theory on a 3×3×3 mesh, with the cells as VASP had relaxed them. The ions' part of κ is VASP's, with Born charges from a finite field at one k-point. The spectrum is VASP's, of independent electrons on a 3×3×3 mesh, with the empty bands raised by HSE06's shift. Tauc's line is fitted where α is 30,000 to 200,000 per cm, and no gap is given where it ends well below the cells' lowest transitions. The index is at 633 nm, from our DFT code's ε∞, with that spectrum's dispersion.", "check_against_measurements": {"summary": "Against measurements on dense films and bulk glasses of oxides and oxynitrides, this method's mean error, and its root-mean-square error in a change, were: density 1% low and 5% (45 cases); Young's modulus 18% low and 21% (29 cases); index 1% high and 3% (34 cases); dielectric constant κ 3% low and 37% (76 cases); Tauc gap 13% low and 23% (31 cases, and 1 with no value). Over amorphous materials of all sorts, they were 1% high and 2% for 50 bond lengths, and 1% high and 13% for 53 coordination numbers. No formation energy or thermal conductivity was compared. Those cases had ε∞ from VASP's finite field at one k-point, so the index and κ with our DFT code's ε∞ haven't been compared with measurements.", "properties": {"density": {"bar": "met", "least_change_taken_as_resolved": "12%"}, "Young's modulus": {"bar": "missed, with an error in a change of 21% (23% among films), against a bar of 11% and 64% for predicting no change", "least_change_taken_as_resolved": "26%"}, "refractive index": {"bar": "missed, with an error in a change of 4.1% among films, against a bar of 3.5% and 19% for predicting no change", "least_change_taken_as_resolved": "7%"}, "dielectric constant κ": {"bar": "missed, with an error in a change of 37% (45% among films), against a bar of 15% and 90% for predicting no change", "least_change_taken_as_resolved": "57%"}, "mean bond length": {"bar": "missed, with an error in a change of 2.7% among films, against a bar of 2% and 22% for predicting no change", "least_change_taken_as_resolved": "4%"}, "mean coordination number": {"bar": "missed, with an error in a change of 13% (15% among films), against a bar of 10% and 69% for predicting no change", "least_change_taken_as_resolved": "17%"}}}, "atoms_in_the_cell": {"Ga": 14, "In": 8, "O": 54, "Zn": 21}, "density_g_per_cm3": 5.691, "youngs_modulus_gpa": 88.286, "mean_coordination": 4.535, "mean_bond_length_angstrom": 1.995, "formation_energy_ev_per_atom": -1.758, "static_dielectric_constant": 17.783, "refractive_index": 2.054, "bulk_modulus_gpa": 78.056, "shear_modulus_gpa": 33.659, "electronic_dielectric_constant": 4.014, "hse06_gap_between_levels_at_gamma_ev": 2.369, "failures": [], "structure_from_the_learned_potential": {"cubic_cell_side_angstrom": 10.7, "positions_angstrom": {"Ga": [[0.461, 3.568, 1.899], [6.291, 7.048, 0.747], [4.479, 0.23, 7.956], [3.258, 8.605, 4.589], [6.545, 9.385, 2.53], [1.302, 0.5, 1.317], [4.749, 4.778, 7.118], [10.179, 10.396, 9.505], [7.149, 7.056, 7.193], [0.318, 4.134, 4.955], [2.331, 9.233, 9.556], [4.586, 2.378, 9.608], [9.236, 2.452, 9.59], [7.137, 1.269, 3.986]], "In": [[9.763, 4.637, 7.587], [9.743, 6.918, 5.168], [5.755, 6.345, 4.132], [7.124, 9.972, 9.92], [3.846, 4.322, 1.151], [7.236, 3.354, 1.616], [6.672, 4.937, 9.389], [1.644, 1.191, 4.202]], "O": [[5.597, 3.45, 8.254], [2.97, 4.853, 7.081], [9.967, 8.905, 5.528], [9.652, 7.563, 2.981], [5.61, 0.546, 6.517], [2.806, 7.916, 2.906], [8.65, 2.65, 7.789], [4.086, 5.11, 3.134], [8.042, 6.535, 0.6], [7.53, 6.857, 5.422], [8.593, 0.846, 10.232], [10.627, 9.981, 0.561], [5.424, 5.478, 0.284], [7.919, 9.539, 1.296], [2.626, 10.406, 0.245], [6.556, 8.745, 7.578], [0.587, 2.99, 3.628], [2.581, 1.578, 2.276], [0.791, 9.277, 8.549], [7.128, 4.845, 3.132], [3.361, 1.675, 8.234], [4.942, 8.017, 5.083], [5.62, 4.603, 5.499], [0.095, 1.359, 8.872], [2.152, 8.122, 5.96], [3.171, 10.408, 4.485], [5.419, 1.959, 3.607], [8.903, 9.066, 9.186], [0.401, 2.13, 0.747], [1.77, 4.988, 1.542], [5.665, 0.774, 9.309], [7.048, 10.128, 4.153], [10.454, 3.98, 9.491], [5.805, 8.378, 10.309], [0.233, 0.148, 2.918], [0.58, 3.405, 6.637], [8.06, 1.678, 2.459], [7.681, 2.252, 5.392], [9.317, 4.795, 5.391], [8.164, 5.907, 8.265], [10.546, 6.942, 10.476], [3.656, 9.35, 8.244], [5.022, 10.095, 1.853], [7.935, 3.652, 10.393], [5.533, 6.237, 7.968], [2.92, 7.717, 10.495], [1.072, 5.782, 4.663], [5.259, 2.695, 0.802], [3.136, 2.479, 5.229], [0.729, 0.629, 5.991], [0.003, 6.499, 7.222], [3.096, 3.429, 10.123], [6.174, 7.568, 2.494], [9.562, 4.448, 1.795]], "Zn": [[6.863, 2.052, 7.169], [1.886, 6.339, 6.51], [2.457, 2.9, 7.002], [4.912, 7.976, 8.648], [0.895, 9.487, 6.499], [4.424, 0.977, 5.054], [10.213, 9.332, 3.711], [10.228, 1.673, 6.944], [9.188, 0.441, 1.493], [10.163, 7.665, 8.663], [7.566, 4.101, 4.919], [6.253, 9.361, 5.772], [1.375, 2.659, 9.748], [9.421, 8.211, 0.879], [2.29, 6.097, 3.21], [8.605, 6.028, 2.503], [3.564, 8.911, 1.377], [4.43, 1.189, 1.978], [4.374, 3.572, 4.267], [1.582, 6.538, 0.346], [9.516, 5.268, 10.689]]}}, "structure_relaxed_by_dft": {"cubic_cell_side_angstrom": 10.643, "positions_angstrom": {"Ga": [[0.436, 3.546, 1.884], [6.205, 6.949, 0.818], [4.473, 0.154, 7.875], [3.257, 8.599, 4.461], [6.575, 9.312, 2.531], [1.316, 0.527, 1.283], [4.723, 4.743, 7.143], [10.069, 10.337, 9.393], [7.064, 7.102, 7.331], [0.271, 4.159, 4.905], [2.268, 9.255, 9.451], [4.546, 2.313, 9.548], [9.189, 2.436, 9.544], [7.204, 1.225, 3.972]], "In": [[9.692, 4.637, 7.546], [9.634, 6.963, 5.171], [5.736, 6.32, 4.2], [7.015, 9.803, 9.752], [3.782, 4.166, 1.217], [7.174, 3.323, 1.663], [6.639, 4.886, 9.42], [1.681, 1.239, 4.154]], "O": [[5.58, 3.411, 8.24], [2.94, 4.842, 7.052], [9.861, 8.953, 5.516], [9.541, 7.569, 3.003], [5.638, 0.543, 6.472], [2.868, 7.86, 2.769], [8.587, 2.7, 7.755], [4.075, 5.087, 3.149], [7.954, 6.451, 0.558], [7.437, 7.004, 5.528], [8.493, 0.78, 10.043], [10.587, 9.966, 0.509], [5.314, 5.403, 0.329], [7.877, 9.47, 1.229], [2.653, 10.347, 0.24], [6.519, 8.817, 7.693], [0.535, 2.962, 3.616], [2.6, 1.735, 2.18], [0.741, 9.247, 8.441], [7.075, 4.818, 3.162], [3.336, 1.615, 8.149], [4.908, 8.019, 5.068], [5.641, 4.583, 5.539], [0.085, 1.368, 8.78], [2.094, 8.105, 5.791], [3.205, 10.408, 4.345], [5.497, 1.985, 3.585], [8.856, 8.894, 9.211], [0.331, 2.116, 0.711], [1.765, 4.938, 1.526], [5.595, 0.709, 9.273], [7.116, 10.034, 4.151], [10.41, 3.989, 9.438], [5.636, 8.313, 10.388], [0.368, 0.119, 2.897], [0.559, 3.424, 6.586], [8.1, 1.658, 2.428], [7.765, 2.186, 5.391], [9.218, 4.843, 5.363], [8.109, 5.872, 8.277], [10.529, 6.901, 10.447], [3.598, 9.242, 8.143], [5.036, 10.041, 1.913], [7.901, 3.587, 10.392], [5.463, 6.22, 8.028], [2.916, 7.645, 10.253], [1.032, 5.794, 4.596], [5.252, 2.637, 0.794], [3.169, 2.465, 5.197], [0.767, 0.692, 5.945], [0.01, 6.479, 7.15], [3.073, 3.392, 10.052], [6.238, 7.489, 2.563], [9.494, 4.451, 1.823]], "Zn": [[6.833, 2.036, 7.148], [1.894, 6.329, 6.417], [2.414, 2.851, 6.949], [4.551, 7.719, 8.887], [0.896, 9.484, 6.416], [4.478, 0.968, 5.012], [10.112, 9.345, 3.681], [10.125, 1.698, 6.843], [9.109, 0.44, 1.361], [10.152, 7.582, 8.618], [7.533, 4.022, 4.915], [6.321, 9.251, 5.778], [1.355, 2.666, 9.66], [9.355, 8.178, 0.795], [2.283, 6.077, 3.176], [8.532, 6.027, 2.503], [3.664, 8.847, 1.257], [4.432, 1.17, 1.997], [4.41, 3.568, 4.276], [1.634, 6.448, 0.298], [9.474, 5.238, 0.009]]}}, "run_times": ["r²SCAN response to a field in our DFT code, 4 runs (97 to 104 atoms): 26 to 30 s each on one H100."]}